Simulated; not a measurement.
{"series": "A free film of a compound in the phase polar orthorhombic (Pca2₁) with (111) faces, 2 layers of cations thick, at its crystal's own lattice, with 4 × (O replaced by 2 F) on each face of the cell", "what_changes": "the compound", "about": "These values are gathered from the members' own records, and the series may have further members that aren't given here. A pair of members is compared in the methods that have both. The methods disagree on it if two put it in opposite orders, each by more than any stated margin, and it's otherwise too close to tell if one is within that margin. Signs are counted likewise. A percentage is null where the mean size is within the margin. Agreement between methods doesn't show that they're right.", "quantities": [{"quantity": "the film's energy over the compound's usual crystal, against free HF and H2O at 0 K, in meV per cation", "methods_and_checks": ["Single points, in VASP unless another code is named, on r²SCAN+rVV10 structures that the learned potential PET-MAD searched, at 0 K with static nuclei. One-shot HSE06 is HSE06's energy and levels on r²SCAN+rVV10's orbitals, without self-consistency. It hasn't been checked against measurements. A search with twice the effort, from another seed, found a lower form, by over 0.02 J/m², in 3 of 34 films with an ending or moved ions that keep their phase. The largest gain was 0.09 J/m², or 8% of their mean surface energy. The records give the forms so found, but a film with no such start may have missed as much."], "members": [{"member": "HfO2", "note": "Its faces have over 11 μC/cm² of uncancelled charge. It was cut through a plane of cations, which left at least one face grooved or stepped, with its outer plane only partly filled. Its layers here are equal groups of cations in order of their heights as cut, and one may span two planes. It's so thin that our marks say little about its phase. It lies on another cut of the crystal than the one that breaks the fewest bonds, on which it ended higher or left its phase. Like films may lie on either cut, and a difference between them can be mainly due to that. The bare film that its change counts from lies on another cut of the crystal, so that change includes rearranging the film from one cut to the other. Its polar shift is only rough, and can be off by up to 40% of the crystal's. It's taken from its middle cations' bonded anions alone, as the film is too thin or too rearranged for their whole cages.", "r²SCAN+rVV10": -683.2, "r²SCAN": -796.4, "PBEsol": -636.7, "LDA": -714.9, "one-shot HSE06": -711.8, "HSE06": -715.4}, {"member": "ZrO2", "note": "It narrowly fails our marks, and is counted as having left its phase, though it may only be a distorted form of that.", "r²SCAN+rVV10": -767.2, "r²SCAN": -838.2, "PBEsol": -665.6, "LDA": -800.2, "one-shot HSE06": -687.7, "HSE06": -692.9}, {"member": "Hf0.5Zr0.5O2", "note": "Its faces have over 11 μC/cm² of uncancelled charge. It was cut through a plane of cations, which left at least one face grooved or stepped, with its outer plane only partly filled. Its layers here are equal groups of cations in order of their heights as cut, and one may span two planes. It's so thin that our marks say little about its phase. It lies on another cut of the crystal than the one that breaks the fewest bonds, on which it ended higher or left its phase. Like films may lie on either cut, and a difference between them can be mainly due to that. The bare film that its change counts from lies on another cut of the crystal, so that change includes rearranging the film from one cut to the other. Its polar shift is only rough, and can be off by up to 40% of the crystal's. It's taken from its middle cations' bonded anions alone, as the film is too thin or too rearranged for their whole cages.", "r²SCAN+rVV10": -727.5, "r²SCAN": -837.5, "PBEsol": -678.9, "LDA": -752.7, "one-shot HSE06": -756.3, "HSE06": -760.5}], "agreement": {"margin": 3.0, "all methods": {"on_each_member's_sign": {"agree": 3, "disagree": 0}, "on_each_pair's_order": {"agree": 1, "disagree": 2}}, "r²SCAN against r²SCAN+rVV10": {"on_each_member's_sign": {"agree": 3, "disagree": 0}, "on_each_pair's_order": {"agree": 2, "disagree": 0, "too_close_to_tell": 1}, "mean_difference": -98.1, "mean_absolute_difference_as_percent_of_the_mean_size": 13.5, "mean_absolute_difference_in_changes_between_members_as_percent_of_their_mean_size": 50.2}, "PBEsol against r²SCAN+rVV10": {"on_each_member's_sign": {"agree": 3, "disagree": 0}, "on_each_pair's_order": {"agree": 2, "disagree": 1}, "mean_difference": 65.6, "mean_absolute_difference_as_percent_of_the_mean_size": 9.0, "mean_absolute_difference_in_changes_between_members_as_percent_of_their_mean_size": 65.6}, "LDA against r²SCAN+rVV10": {"on_each_member's_sign": {"agree": 3, "disagree": 0}, "on_each_pair's_order": {"agree": 3, "disagree": 0}, "mean_absolute_difference_as_percent_of_the_mean_size": 4.1, "mean_absolute_difference_in_changes_between_members_as_percent_of_their_mean_size": 9.3}, "one-shot HSE06 against r²SCAN+rVV10": {"on_each_member's_sign": {"agree": 3, "disagree": 0}, "on_each_pair's_order": {"agree": 1, "disagree": 2}, "mean_difference": 7.37, "mean_absolute_difference_as_percent_of_the_mean_size": 6.3, "mean_absolute_difference_in_changes_between_members_as_percent_of_their_mean_size": 128.9}, "HSE06 against r²SCAN+rVV10": {"on_each_member's_sign": {"agree": 3, "disagree": 0}, "on_each_pair's_order": {"agree": 1, "disagree": 2}, "mean_difference": 3.03, "mean_absolute_difference_as_percent_of_the_mean_size": 6.4, "mean_absolute_difference_in_changes_between_members_as_percent_of_their_mean_size": 127.7}}}, {"quantity": "the film's gap, in eV", "methods_and_checks": ["Single points, in VASP unless another code is named, on r²SCAN+rVV10 structures that the learned potential PET-MAD searched, at 0 K with static nuclei. One-shot HSE06 is HSE06's energy and levels on r²SCAN+rVV10's orbitals, without self-consistency. The crystals' ionisation energies in HSE06, one-shot or self-consistent, against 9 from photoemission on oxides and GaN: 7% off on average (our mark is 10%), and 3 are too large in size; the changes between them are 71% off (mark 50%), and 24 of 27 go the right way. This missed our marks. A search with twice the effort, from another seed, found a lower form, by over 0.02 J/m², in 3 of 34 films with an ending or moved ions that keep their phase. The largest gain was 0.09 J/m², or 8% of their mean surface energy. The records give the forms so found, but a film with no such start may have missed as much. One-shot gaps are wider than self-consistent ones by 10% in TiO2, 32% in CeO2, and within 5% of them in our other compounds that had both."], "members": [{"member": "HfO2", "note": "Its faces have over 11 μC/cm² of uncancelled charge. It was cut through a plane of cations, which left at least one face grooved or stepped, with its outer plane only partly filled. Its layers here are equal groups of cations in order of their heights as cut, and one may span two planes. It's so thin that our marks say little about its phase. It lies on another cut of the crystal than the one that breaks the fewest bonds, on which it ended higher or left its phase. Like films may lie on either cut, and a difference between them can be mainly due to that. The bare film that its change counts from lies on another cut of the crystal, so that change includes rearranging the film from one cut to the other. Its polar shift is only rough, and can be off by up to 40% of the crystal's. It's taken from its middle cations' bonded anions alone, as the film is too thin or too rearranged for their whole cages.", "r²SCAN+rVV10": 5.9, "one-shot HSE06": 7.22, "HSE06": 7.12}, {"member": "ZrO2", "note": "It narrowly fails our marks, and is counted as having left its phase, though it may only be a distorted form of that.", "r²SCAN+rVV10": 5.0, "one-shot HSE06": 6.35, "HSE06": 6.22}, {"member": "Hf0.5Zr0.5O2", "note": "Its faces have over 11 μC/cm² of uncancelled charge. It was cut through a plane of cations, which left at least one face grooved or stepped, with its outer plane only partly filled. Its layers here are equal groups of cations in order of their heights as cut, and one may span two planes. It's so thin that our marks say little about its phase. It lies on another cut of the crystal than the one that breaks the fewest bonds, on which it ended higher or left its phase. Like films may lie on either cut, and a difference between them can be mainly due to that. The bare film that its change counts from lies on another cut of the crystal, so that change includes rearranging the film from one cut to the other. Its polar shift is only rough, and can be off by up to 40% of the crystal's. It's taken from its middle cations' bonded anions alone, as the film is too thin or too rearranged for their whole cages.", "r²SCAN+rVV10": 5.47, "one-shot HSE06": 6.77, "HSE06": 6.67}], "agreement": {"margin": 0.05, "all methods": {"on_each_member's_sign": {"agree": 3, "disagree": 0}, "on_each_pair's_order": {"agree": 3, "disagree": 0}}, "one-shot HSE06 against r²SCAN+rVV10": {"on_each_member's_sign": {"agree": 3, "disagree": 0}, "on_each_pair's_order": {"agree": 3, "disagree": 0}, "mean_difference": 1.32, "mean_absolute_difference_as_percent_of_the_mean_size": 24.3, "mean_absolute_difference_in_changes_between_members_as_percent_of_their_mean_size": 5.6}, "HSE06 against r²SCAN+rVV10": {"on_each_member's_sign": {"agree": 3, "disagree": 0}, "on_each_pair's_order": {"agree": 3, "disagree": 0}, "mean_difference": 1.21, "mean_absolute_difference_as_percent_of_the_mean_size": 22.2, "mean_absolute_difference_in_changes_between_members_as_percent_of_their_mean_size": 2.2}}}, {"quantity": "the energy of the change from the bare film, against free HF and H2O at 0 K, in eV for each (O replaced by 2 F)", "methods_and_checks": ["Single points, in VASP unless another code is named, on r²SCAN+rVV10 structures that the learned potential PET-MAD searched, at 0 K with static nuclei. One-shot HSE06 is HSE06's energy and levels on r²SCAN+rVV10's orbitals, without self-consistency. It hasn't been checked against measurements. A search with twice the effort, from another seed, found a lower form, by over 0.02 J/m², in 3 of 34 films with an ending or moved ions that keep their phase. The largest gain was 0.09 J/m², or 8% of their mean surface energy. The records give the forms so found, but a film with no such start may have missed as much."], "members": [{"member": "HfO2", "note": "Its faces have over 11 μC/cm² of uncancelled charge. It was cut through a plane of cations, which left at least one face grooved or stepped, with its outer plane only partly filled. Its layers here are equal groups of cations in order of their heights as cut, and one may span two planes. It's so thin that our marks say little about its phase. It lies on another cut of the crystal than the one that breaks the fewest bonds, on which it ended higher or left its phase. Like films may lie on either cut, and a difference between them can be mainly due to that. The bare film that its change counts from lies on another cut of the crystal, so that change includes rearranging the film from one cut to the other. Its polar shift is only rough, and can be off by up to 40% of the crystal's. It's taken from its middle cations' bonded anions alone, as the film is too thin or too rearranged for their whole cages.", "r²SCAN+rVV10": -1.852, "r²SCAN": -1.813, "PBEsol": -1.596, "LDA": -1.833, "one-shot HSE06": -1.645, "HSE06": -1.646}, {"member": "ZrO2", "note": "It narrowly fails our marks, and is counted as having left its phase, though it may only be a distorted form of that.", "r²SCAN+rVV10": -1.839, "r²SCAN": -1.766, "PBEsol": -1.554, "LDA": -1.846, "one-shot HSE06": -1.558, "HSE06": -1.563}, {"member": "Hf0.5Zr0.5O2", "note": "Its faces have over 11 μC/cm² of uncancelled charge. It was cut through a plane of cations, which left at least one face grooved or stepped, with its outer plane only partly filled. Its layers here are equal groups of cations in order of their heights as cut, and one may span two planes. It's so thin that our marks say little about its phase. It lies on another cut of the crystal than the one that breaks the fewest bonds, on which it ended higher or left its phase. Like films may lie on either cut, and a difference between them can be mainly due to that. The bare film that its change counts from lies on another cut of the crystal, so that change includes rearranging the film from one cut to the other. Its polar shift is only rough, and can be off by up to 40% of the crystal's. It's taken from its middle cations' bonded anions alone, as the film is too thin or too rearranged for their whole cages.", "r²SCAN+rVV10": -1.85, "r²SCAN": -1.813, "PBEsol": -1.61, "LDA": -1.84, "one-shot HSE06": -1.664, "HSE06": -1.667}], "agreement": {"margin": 0.03, "all methods": {"on_each_member's_sign": {"agree": 3, "disagree": 0}, "on_each_pair's_order": {"agree": 0, "disagree": 0, "too_close_to_tell": 3}}, "r²SCAN against r²SCAN+rVV10": {"on_each_member's_sign": {"agree": 3, "disagree": 0}, "on_each_pair's_order": {"agree": 0, "disagree": 0, "too_close_to_tell": 3}, "mean_difference": 0.0497, "mean_absolute_difference_as_percent_of_the_mean_size": 2.7, "mean_absolute_difference_in_changes_between_members_as_percent_of_their_mean_size": null}, "PBEsol against r²SCAN+rVV10": {"on_each_member's_sign": {"agree": 3, "disagree": 0}, "on_each_pair's_order": {"agree": 0, "disagree": 0, "too_close_to_tell": 3}, "mean_difference": 0.26, "mean_absolute_difference_as_percent_of_the_mean_size": 14.1, "mean_absolute_difference_in_changes_between_members_as_percent_of_their_mean_size": null}, "LDA against r²SCAN+rVV10": {"on_each_member's_sign": {"agree": 3, "disagree": 0}, "on_each_pair's_order": {"agree": 0, "disagree": 0, "too_close_to_tell": 3}, "mean_difference": 0.00733, "mean_absolute_difference_as_percent_of_the_mean_size": 0.6, "mean_absolute_difference_in_changes_between_members_as_percent_of_their_mean_size": null}, "one-shot HSE06 against r²SCAN+rVV10": {"on_each_member's_sign": {"agree": 3, "disagree": 0}, "on_each_pair's_order": {"agree": 0, "disagree": 0, "too_close_to_tell": 3}, "mean_difference": 0.225, "mean_absolute_difference_as_percent_of_the_mean_size": 12.2, "mean_absolute_difference_in_changes_between_members_as_percent_of_their_mean_size": null}, "HSE06 against r²SCAN+rVV10": {"on_each_member's_sign": {"agree": 3, "disagree": 0}, "on_each_pair's_order": {"agree": 0, "disagree": 0, "too_close_to_tell": 3}, "mean_difference": 0.222, "mean_absolute_difference_as_percent_of_the_mean_size": 12.0, "mean_absolute_difference_in_changes_between_members_as_percent_of_their_mean_size": null}}}, {"quantity": "the vacuum's level beside the polarisation's negative face, over that beside its positive one, in eV", "methods_and_checks": ["Single points, in VASP unless another code is named, on r²SCAN+rVV10 structures that the learned potential PET-MAD searched, at 0 K with static nuclei. One-shot HSE06 is HSE06's energy and levels on r²SCAN+rVV10's orbitals, without self-consistency. It hasn't been checked against measurements. A search with twice the effort, from another seed, found a lower form, by over 0.02 J/m², in 3 of 34 films with an ending or moved ions that keep their phase. The largest gain was 0.09 J/m², or 8% of their mean surface energy. The records give the forms so found, but a film with no such start may have missed as much."], "members": [{"member": "HfO2", "note": "Its faces have over 11 μC/cm² of uncancelled charge. It was cut through a plane of cations, which left at least one face grooved or stepped, with its outer plane only partly filled. Its layers here are equal groups of cations in order of their heights as cut, and one may span two planes. It's so thin that our marks say little about its phase. It lies on another cut of the crystal than the one that breaks the fewest bonds, on which it ended higher or left its phase. Like films may lie on either cut, and a difference between them can be mainly due to that. The bare film that its change counts from lies on another cut of the crystal, so that change includes rearranging the film from one cut to the other. Its polar shift is only rough, and can be off by up to 40% of the crystal's. It's taken from its middle cations' bonded anions alone, as the film is too thin or too rearranged for their whole cages.", "r²SCAN+rVV10": 0.26, "r²SCAN": 0.27, "PBEsol": 0.24, "LDA": 0.24}, {"member": "ZrO2", "note": "It narrowly fails our marks, and is counted as having left its phase, though it may only be a distorted form of that.", "r²SCAN+rVV10": 0.12, "r²SCAN": 0.12, "PBEsol": 0.11, "LDA": 0.11}, {"member": "Hf0.5Zr0.5O2", "note": "Its faces have over 11 μC/cm² of uncancelled charge. It was cut through a plane of cations, which left at least one face grooved or stepped, with its outer plane only partly filled. Its layers here are equal groups of cations in order of their heights as cut, and one may span two planes. It's so thin that our marks say little about its phase. It lies on another cut of the crystal than the one that breaks the fewest bonds, on which it ended higher or left its phase. Like films may lie on either cut, and a difference between them can be mainly due to that. The bare film that its change counts from lies on another cut of the crystal, so that change includes rearranging the film from one cut to the other. Its polar shift is only rough, and can be off by up to 40% of the crystal's. It's taken from its middle cations' bonded anions alone, as the film is too thin or too rearranged for their whole cages.", "r²SCAN+rVV10": 0.11, "r²SCAN": 0.11, "PBEsol": 0.1, "LDA": 0.1}], "agreement": {"margin": 0.05, "all methods": {"on_each_member's_sign": {"agree": 3, "disagree": 0}, "on_each_pair's_order": {"agree": 2, "disagree": 0, "too_close_to_tell": 1}}, "r²SCAN against r²SCAN+rVV10": {"on_each_member's_sign": {"agree": 3, "disagree": 0}, "on_each_pair's_order": {"agree": 2, "disagree": 0, "too_close_to_tell": 1}, "mean_difference": 0.00333, "mean_absolute_difference_as_percent_of_the_mean_size": 2.0, "mean_absolute_difference_in_changes_between_members_as_percent_of_their_mean_size": 6.7}, "PBEsol against r²SCAN+rVV10": {"on_each_member's_sign": {"agree": 3, "disagree": 0}, "on_each_pair's_order": {"agree": 2, "disagree": 0, "too_close_to_tell": 1}, "mean_difference": -0.0133, "mean_absolute_difference_as_percent_of_the_mean_size": 8.2, "mean_absolute_difference_in_changes_between_members_as_percent_of_their_mean_size": 6.7}, "LDA against r²SCAN+rVV10": {"on_each_member's_sign": {"agree": 3, "disagree": 0}, "on_each_pair's_order": {"agree": 2, "disagree": 0, "too_close_to_tell": 1}, "mean_difference": -0.0133, "mean_absolute_difference_as_percent_of_the_mean_size": 8.2, "mean_absolute_difference_in_changes_between_members_as_percent_of_their_mean_size": 6.7}}}, {"quantity": "the polar shift in the film's middle, as a percentage of the crystal's", "methods_and_checks": ["Single points, in VASP unless another code is named, on r²SCAN+rVV10 structures that the learned potential PET-MAD searched, at 0 K with static nuclei. One-shot HSE06 is HSE06's energy and levels on r²SCAN+rVV10's orbitals, without self-consistency. It hasn't been checked against measurements. A search with twice the effort, from another seed, found a lower form, by over 0.02 J/m², in 3 of 34 films with an ending or moved ions that keep their phase. The largest gain was 0.09 J/m², or 8% of their mean surface energy. The records give the forms so found, but a film with no such start may have missed as much."], "members": [{"member": "HfO2", "note": "Its faces have over 11 μC/cm² of uncancelled charge. It was cut through a plane of cations, which left at least one face grooved or stepped, with its outer plane only partly filled. Its layers here are equal groups of cations in order of their heights as cut, and one may span two planes. It's so thin that our marks say little about its phase. It lies on another cut of the crystal than the one that breaks the fewest bonds, on which it ended higher or left its phase. Like films may lie on either cut, and a difference between them can be mainly due to that. The bare film that its change counts from lies on another cut of the crystal, so that change includes rearranging the film from one cut to the other. Its polar shift is only rough, and can be off by up to 40% of the crystal's. It's taken from its middle cations' bonded anions alone, as the film is too thin or too rearranged for their whole cages."}, {"member": "ZrO2", "note": "It narrowly fails our marks, and is counted as having left its phase, though it may only be a distorted form of that."}, {"member": "Hf0.5Zr0.5O2", "note": "Its faces have over 11 μC/cm² of uncancelled charge. It was cut through a plane of cations, which left at least one face grooved or stepped, with its outer plane only partly filled. Its layers here are equal groups of cations in order of their heights as cut, and one may span two planes. It's so thin that our marks say little about its phase. It lies on another cut of the crystal than the one that breaks the fewest bonds, on which it ended higher or left its phase. Like films may lie on either cut, and a difference between them can be mainly due to that. The bare film that its change counts from lies on another cut of the crystal, so that change includes rearranging the film from one cut to the other. Its polar shift is only rough, and can be off by up to 40% of the crystal's. It's taken from its middle cations' bonded anions alone, as the film is too thin or too rearranged for their whole cages."}]}]}